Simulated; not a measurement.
{"formula": "BaTiO3", "space_group": "Pm-3m", "property": "relaxed structure and ground state", "method": {"name": "vdW-DF3-opt2", "program": "VASP 6.6.1", "in_general": "The crystal is relaxed with density functional theory in VASP, a plane-wave PAW code, using vdW-DF3-opt2, a nonlocal van der Waals functional, with spin. DFT starts from a learned potential's guess (PET-MAD or PET-OMat) where that lies near the starting structure, and from the starting structure too where the guess goes far. A few collinear magnetic orders are tried wherever a moment survives, and the relaxation keeps the starting symmetry unless such an order lowers it. All this is at 0 K, for perfectly ordered crystals, without zero-point energy, spin–orbit coupling or a Hubbard U. VASP gives the energies, forces and stresses, and our own optimiser moves the atoms and the cell, with the stress corrected for the finite cutoff."}, "values": {"volume_Å3_per_atom": 12.7, "density_g_per_cm3": 6.1, "formation_energy_eV_per_atom": -3.374, "band_gap_eV": 1.8, "least_direct_gap_eV": 1.9, "magnetic_order": "none"}, "structure": {"cell": {"a": 3.99}, "sites": [["Ba", "1a", 0, 0, 0], ["Ti", "1b", 0.5, 0.5, 0.5], ["O", "3c", 0, 0.5, 0.5]], "relaxed_in": "vdW-DF3-opt2", "starting_structure": "a calculated one from the Materials Project", "before_relaxation": {"space_group": "Pm-3m", "cell": {"a": 3.993}, "sites": [["Ba", "1a", 0, 0, 0], ["Ti", "1b", 0.5, 0.5, 0.5], ["O", "3c", 0, 0.5, 0.5]]}}, "measured": ["Measured at 298 K, in space group P4mm: a = 3.990 Å and c = 4.023 Å (Aimi et al., Journal of the Ceramic Society of Japan, 2020; COD 1559964). The relaxed volume is 0.8% smaller. The relaxed crystal is more symmetric than the measured one: its cell's shape differs by strains of up to 0.6%, and its atoms are displaced by up to 0.11 Å."], "notes_on_the_results": {"notes": ["Relaxed BaTiO₃: space group Pm-3m, 5 atoms in the primitive cell, 12.70 Å³ per atom, 6.10 g/cm³", "Neighbours: Ba has 12 O at 2.82 Å [BaO₁₂ cuboctahedron]. Ti has 6 O at 1.99 Å [TiO₆ octahedron]. O has 2 Ti at 1.99 Å (180° apart) and 4 Ba at 2.82 Å. The shortest Ba–Ti distance is 3.46 Å, Ba–Ba 3.99 Å and Ti–Ti 3.99 Å.", "Formation energy: −3.374 eV per atom, from bcc Ba (space group Im-3m), ω-Ti (space group P6/mmm; vdW-DF3-opt2 puts this form 12 meV per atom lower than hcp Ti) and O₂ molecules.", "Magnetism: no moments survive from a start with parallel spins.", "Band gap (vdW-DF3-opt2): 1.80 eV, indirect, from R to Γ. The least direct gap is 1.90 eV, at Γ."]}, "run_times": {"this_calculation": ["The learned potential PET-MAD, first guess at the structure, which DFT may not use (5 atoms): 10 s on 4 vCPUs (AMD EPYC).", "VASP, vdW-DF3-opt2 single point, 2 runs (5 atoms): 25 s (5×5×5 k-mesh, spin-polarised, light settings) and 28 s (500 k-points) on 16 vCPUs (Intel Xeon).", "The learned potential PET-OMat, finite-difference Hessian to precondition DFT's relaxation (5 atoms): 11 s on 4 vCPUs (AMD EPYC).", "VASP, vdW-DF3-opt2 relaxation (5 atoms, 5×5×5 k-mesh, 3 steps): 56 s on 16 vCPUs (AMD EPYC).", "VASP, vdW-DF3-opt2 single point with band energies (5 atoms, 128 k-points, bands at 49 k-points): 37 s on 16 vCPUs (AMD EPYC).", "Together these used 40 vCPU-minutes."]}}